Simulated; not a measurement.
{"formula": "SrCuGaF6", "space_group": "C2", "property": "band gap under pressure", "method": {"name": "r²SCAN, from cells of slightly less and more volume with the shape and atoms relaxed, at 0 K", "program": "dft", "known_error": "In our tests of r²SCAN on nine mostly stiff crystals without moments, the gap's dE/d ln V was on average 1.0 eV from the measured one and its dE/dP 7 meV per GPa, though a soft crystal's error per GPa can be many times that."}, "notes": ["The remaining notes are on the crystal's structure and ground state.", "r²SCAN puts Cu's and Ag's filled d levels too high, so such a compound's gap is typically 1 to 2 eV too narrow, and can close."], "caution": "Some of these results are doubtful; see the notes after them.", "structure": {"cell": {"a": 5.4, "b": 9.529, "c": 5.029, "beta": 92.37}, "sites": [["Sr", "2a", 0, 0, 0], ["Cu", "2b", 0, 0.3343, 0.5], ["Ga", "2b", 0, 0.673, 0.5], ["F", "4c", 0.1687, 0.5364, 0.3066], ["F", "4c", 0.1676, 0.8202, 0.3128], ["F", "4c", 0.24, 0.1802, 0.2406]], "relaxed_in": "r²SCAN", "starting_structure": "a calculated one from the Alexandria database"}, "values": {"gap_slope_with_pressure_meV_per_GPa": 20.9, "gap_slope_with_log_volume_eV": -1.24, "least_direct_gap_slope_with_log_volume_eV": null, "hydrostatic_bulk_modulus_GPa": 59.0}, "ground_state": {"method": "r²SCAN", "program": "dft", "energy_above_hull_meV_per_atom": 119, "band_gap_eV": 1.23, "magnetic_order": "none"}, "notes_on_the_results": {"notes": ["With 2% less and more volume (steps of 0.02 in ln V), and the shape and atoms relaxed, the pressure changes by +1.22 and −1.14 GPa, which is a bulk modulus of 59.0 GPa. Each 1% of volume changes a by 0.02%, b by 0.43% and c by 0.55%, and the angles too.", "The r²SCAN gap changes by +29 meV when squeezed and by −21 meV when stretched, so dE/d ln V is −1.24 eV and dE/dP is 20.9 meV per GPa.", "The least direct gap changes by +36 meV when squeezed and by −26 meV when stretched. Those make no single slope. The squeezed side alone gives a dE/d ln V of −1.78 eV and the stretched side −1.32, and neither counts as a result.", "Its elastic constants give a hydrostatic bulk modulus of 54.3 GPa instead, so the modulus and any slopes are rough."]}, "run_times": {"this_property": ["r²SCAN relaxation in a fixed cell, 7 runs (9 atoms, 300 k-points): from 8 s (1 step) to 37 s (5 steps) on 16 vCPUs (Intel Xeon), summing to 2.9 min.", "r²SCAN single point with band energies, 3 runs (9 atoms, 80 k-points, bands at 80 k-points): 25 s each on 4 vCPUs (Intel Xeon), summing to 75 s.", "Together these used 52 vCPU-minutes."]}}